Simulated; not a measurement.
{"formula": "Ba2Au3Sn4Ge", "space_group": "P-4m2", "property": "Mössbauer parameters", "of": {"nucleus": "197Au"}, "method": {"name": "r²SCAN", "program": "dft", "known_error": "Those of linear gold(I) were 11 to 38% too small, and those of square-planar gold(III) up to 1.9 mm/s off, most of all where the measured one is near zero."}, "notes": ["Spin–orbit coupling is left out, which can move the gradients at and beside Au and Sn. In our tests it moved some heavy elements' by next to nothing, and Bi's in Bi₂Se₃ by over half.", "The line was fitted to shifts from −1.47 to +2.45 mm/s, so one outside that range may be further off."], "caution": "Some of these results are doubtful; see the notes after them.", "values": {"sites": {"Au1": {"isomer_shift_mm_per_s": null, "quadrupole_splitting_mm_per_s": -1.31, "Vzz_1e21_V_per_m2": -12.3, "asymmetry": 0, "Vzz_axis": "along c"}, "Au2": {"isomer_shift_mm_per_s": null, "quadrupole_splitting_mm_per_s": -0.44, "Vzz_1e21_V_per_m2": -4.15, "asymmetry": 0.24, "Vzz_axis": "along c (towards a neighbouring Sn)"}}}, "structure": {"cell": {"a": 4.884, "c": 11.114}, "sites": [["Ba", "2g", 0, 0.5, 0.2437], ["Au", "1a", 0, 0, 0], ["Au", "2g", 0, 0.5, 0.6282], ["Sn", "1c", 0.5, 0.5, 0.5], ["Sn", "1d", 0, 0, 0.5], ["Sn", "2g", 0, 0.5, 0.8742], ["Ge", "1b", 0.5, 0.5, 0]], "relaxed_in": "r²SCAN", "starting_structure": "a calculated one from the Alexandria database"}, "ground_state": {"method": "r²SCAN", "program": "dft", "energy_above_hull_meV_per_atom": 13, "magnetic_order": "none"}, "notes_on_the_results": {"notes": ["The parameters are for atoms at rest. Velocities are for the γ ray of 77.3 keV. The splitting has the sign of eQVzz, for the ground level's tabulated quadrupole moment Q of +547 mb (Stone, IAEA, INDC(NDS)-0833, 2021). A site's number counts its element's sites in the structure's order.", "At Au1 the isomer shift comes out as +3.56 mm/s.", "At Au2 the isomer shift comes out as +3.15 mm/s.", "At Au2, a coarser mesh of k-points changes the quadrupole splitting by 0.02 mm/s.", "By Löwdin's projections in the DFT code, Au1's d orbitals hold 9.65 electrons, and dxy + dx²−y² − (dxz + dyz)/2 − dz² is −0.01, with z along the axis of Vzz; Au2's d orbitals hold 9.62 electrons, and dxy + dx²−y² − (dxz + dyz)/2 − dz² is −0.01, with z along the axis of Vzz. These counts move charge from anions to cations, so they compare only between sites with like neighbours, and to about 0.03 electron. A positive imbalance makes Vzz more positive, but uneven p orbitals, which aren't counted, often outweigh it.", "The isomer shift is against a source in Pt, from the density at the nucleus by a straight line that is fitted to the measured shifts of 12 sites. It misses those by nearly a fifth of their range, so the shift isn't given as a value."]}, "run_times": {"this_property": ["r²SCAN single point with electric field gradients (10 atoms, 1,440 k-points): 2.6 min on 4 vCPUs (Intel Xeon).", "r²SCAN single point with electric field gradients on a coarser k-mesh as a check (10 atoms, 648 k-points): 53 s on 4 vCPUs (Intel Xeon).", "r²SCAN single point (10 atoms, 300 k-points): 37 s on 4 vCPUs (AMD EPYC).", "Together these used 16 vCPU-minutes."]}}